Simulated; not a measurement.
{"formula": "C9H3FMn2O6", "space_group": "C2/c", "property": "orbital make-up of the electronic states", "method": {"name": "r²SCAN+rVV10, with Löwdin's projections of the states", "program": "our DFT code", "known_error": "In our tests on 61 crystals, our DFT code and VASP agreed within 0.05 eV on a centre and 1 point on a share nine times in ten, but another choice of orbitals often changes a share by 10 to 60% of itself, and typically moves a centre by 0.1 eV, or by 0.3 for an early metal's d and 0.7 for a metal's p."}, "notes": ["Our DFT code projects the states on free atoms' orbitals, made orthogonal by Löwdin's method, and our own script averages over energy, so counts and shares are approximate.", "A shell's centre is the mean energy of the middle 80% of its filled states, over all its element's atoms, and its marks are the means around their 10% and 90% points. Its count includes its share of the bonds, so a formally empty shell has one too.", "What a shell has below the lowest energy that is counted, as in the 2s bands of N, O and F, is left out, so its count can be short.", "Energies are from the valence-band top, and states are counted down to −12 eV. A shell may have gaps between its marks, so its centre is a mean and needn't be a level. Weight in a distant band can pull a mark far out, and the centre too.", "The shares of the highest filled and the lowest empty state are means over any states that are degenerate with them. Those within 0.3 eV can differ, since a flatter band nearby can outweigh that state.", "The rest of the states lies in shells that aren't named, such as most elements' outer s, or in no orbital, as between the atoms. Most metals' empty p shells aren't projected on, so their neighbours' counts and shares take in part of that weight.", "The remaining notes are on the crystal's structure and ground state.", "Without a U, the gap in r²SCAN+rVV10 of a compound with moments on an open d shell can be several times too narrow.", "r²SCAN+rVV10 can choose the wrong magnetic order, or give one to a crystal that really has none."], "structure": {"cell": {"a": 10.499, "b": 19.202, "c": 5.183, "beta": 114.97}, "sites": [["Mn", "8f", 0.154, 0.0556, 0.1281], ["H", "4e", 0, 0.5399, 0.25], ["H", "8f", 0.1546, 0.2665, 0.1829], ["C", "4e", 0, 0.5964, 0.25], ["C", "4e", 0, 0.7408, 0.25], ["C", "4e", 0, 0.8186, 0.25], ["C", "8f", 0.0875, 0.2952, 0.9944], ["C", "8f", 0.0911, 0.3676, 0.9902], ["C", "8f", 0.1927, 0.4084, 0.2344], ["O", "8f", 0.0767, 0.1513, 0.979], ["O", "8f", 0.2199, 0.3916, 0.4837], ["O", "8f", 0.2519, 0.0392, 0.8357], ["F", "4e", 0, 0.0131, 0.25]], "relaxed_in": "r²SCAN+rVV10", "starting_structure": "a measured one from the Crystallography Open Database"}, "values": {"filled_shells": {"Mn 3d": {"electrons_per_atom": 5.2, "centre_eV": -1.83, "lower_mark_eV": -5.0, "upper_mark_eV": -0.3}, "H 1s": {"electrons_per_atom": 0.6, "centre_eV": -6.39, "lower_mark_eV": -8.7, "upper_mark_eV": -4.6}, "C 2p": {"electrons_per_atom": 2.3, "centre_eV": -5.89, "lower_mark_eV": -9.3, "upper_mark_eV": -2.2}, "O 2p": {"electrons_per_atom": 4.7, "centre_eV": -4.94, "lower_mark_eV": -8.8, "upper_mark_eV": -2.2}, "F 2p": {"electrons_per_atom": 5.7, "centre_eV": -5.71, "lower_mark_eV": -6.7, "upper_mark_eV": -3.7}}, "shares_within_0.3_eV_of_the_valence_band_top_percent": {"Mn 3d": 65, "O 2p": 23, "C 2p": 4, "F 2p": 2, "the rest": 6}, "shares_within_0.3_eV_of_the_conduction_band_bottom_percent": {"C 2p": 74, "O 2p": 15, "Mn 3d": 6, "the rest": 5}, "shares_of_the_highest_filled_state_percent": {"Mn 3d": 62, "O 2p": 25, "C 2p": 6, "F 2p": 3, "the rest": 4}, "shares_of_the_lowest_empty_state_percent": {"C 2p": 72, "O 2p": 16, "Mn 3d": 7, "the rest": 5}}, "ground_state": {"method": "r²SCAN+rVV10", "program": "our DFT code", "energy_above_hull_meV_per_atom": 166, "magnetic_order": "antiferromagnetic"}, "run_times": {"this_property": ["Our DFT code, r²SCAN+rVV10 single point with density of states (42 atoms, 5×5×5 k-mesh, 11×11×11 k-mesh for the density of states, spin-polarised): 12 min on 16 vCPUs (AMD EPYC)."]}}